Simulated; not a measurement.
{"formula": "DyPt2In", "space_group": "P6_3/mmc", "property": "electric field gradients and quadrupole couplings", "method": {"name": "r²SCAN", "program": "our DFT code", "known_error": "These runs use's own PAW data, which differ from the ground state's."}, "notes": ["The gradients are for atoms at rest. Vzz is the tensor's principal value of largest size. A coupling is the size of eQVzz/h, for the isotope's tabulated quadrupole moment Q (Stone, IAEA, INDC(NDS)-0833, 2021).", "Spin–orbit coupling is left out, which can move the gradients at and beside Pt and In. In our tests it moved some heavy elements' by next to nothing, and Bi's in Bi₂Se₃ by over half.", "We haven't compared a gradient at Pt with measurement, so the known error doesn't cover it.", "In our tests on five metals of lanthanides with 4f in the core, each relaxed in both codes, our DFT code's and VASP's gradients at atoms other than the lanthanide and Pt differed by up to a quarter, and small ones and their asymmetries by more.", "Any hyperfine field from the 4f moments of Dy is left out.", "The remaining notes are on the crystal's structure and ground state.", "Dy is calculated as trivalent, with its 4f electrons held in the core, so their moment and levels are left out. Its PAW file is pslibrary's, regenerated with an added f projector that was set by agreement with VASP.", "The ground state's values with spin–orbit coupling are our DFT code's without it, plus the changes that VASP finds in r²SCAN, since our DFT code can't add it with our PAW files that hold 4f electrons in the core."], "caution": "Some of these results are doubtful; see the notes after them.", "values": {"sites": {"Dy": {"Vzz_1e21_V_per_m2": null}, "Pt": {"Vzz_1e21_V_per_m2": -15.2, "asymmetry": 0.0, "Vzz_axis": "along c (along its bonds to Dy and Pt)"}, "In": {"Vzz_1e21_V_per_m2": 15.8, "asymmetry": 0.0, "isotope": "115In", "quadrupole_coupling_size_MHz": 295, "highest_NQR_line_MHz": 49.2}}}, "structure": {"cell": {"a": 4.54, "c": 8.992}, "sites": [["Dy", "2c", "1/3", "2/3", 0.25], ["Pt", "4f", "1/3", "2/3", 0.5915], ["In", "2a", 0, 0, 0]], "relaxed_in": "r²SCAN", "starting_structure": "a calculated one from the Materials Project"}, "ground_state": {"method": "r²SCAN", "program": "our DFT code", "energy_above_hull_meV_per_atom": 0, "magnetic_order_without_4f_moments": "none"}, "notes_on_the_results": {"notes": ["In 10²¹ V/m², Vzz comes out as −8.55 (asymmetry 0.00) at Dy. That isn't given as a value, since the 4f electrons are frozen as a round shell, which leaves out their own gradient.", "By Löwdin's projections in our DFT code, Pt's d orbitals hold 9.08 electrons, and dxy + dx²−y² − (dxz + dyz)/2 − dz² is −0.06, with z along the axis of Vzz. These counts move charge from anions to cations, so they compare only between sites with like neighbours, and to about 0.03 electron. A positive imbalance makes Vzz more positive, but uneven p orbitals, which aren't counted, often outweigh it.", "The gradient at Pt is what is left of large parts that cancel.", "At In, a coarser mesh of k-points may change the gradient by up to a quarter, or by 0.04 × 10²¹ V/m² where it is small.", "The remaining notes are on the crystal's structure and ground state.", "Learned potentials relaxed some other structures of this formula and put them higher, and DFT didn't calculate them, so one may still be lower."]}, "run_times": {"this_property": ["Our DFT code, r²SCAN single point with electric field gradients (8 atoms, 2,916 k-points): 43 s on 4 vCPUs (Intel Xeon).", "Our DFT code, r²SCAN single point with electric field gradients on a coarser k-mesh as a check (8 atoms, 1,372 k-points): 34 s on 4 vCPUs (Intel Xeon).", "Our DFT code, r²SCAN single point (8 atoms, 726 k-points): 19 s on 4 vCPUs (AMD EPYC).", "Together these used 6.4 vCPU-minutes."]}}